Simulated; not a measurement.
{"material": "amorphous Si₇₇C₁₆B₇ at 2.183 g/cm³", "family": "covalent amorphous films", "design": {"base": "Si", "second": "B", "second_percent": 7, "third": "C", "third_percent": 16, "fourth": null, "fourth_percent": 0, "packing": 91}, "nominal_atomic_percent": {"B": 7.0, "C": 16.0, "Si": 77.0}, "method": "One cell of this glass, which learned potentials quenched from the melt and DFT then relaxed. One cell's values scatter about the glass's. Springs hindered gas molecules from forming while it was hot, and where there is Si they also hinder any O from bonding to C or H. The density is an input. So fast a quench leaves far more dangling bonds than a real film has, and the composition may really crystallise or unmix. VASP then calculated the cells in r²SCAN+rVV10 at one k-point, without spin. A cell counts as relaxed if no force is over 0.15 eV/Å. A learned potential proposes how the ions follow a strain or a field, and directions in which it slides are pinned. That can leave one cell's modulus a fifth too high. The moduli are Voigt's averages, an upper bound. Neighbours are counted within 0.4 Å of the sum of their covalent radii but not across four-membered rings, and their means are over the atoms other than hydrogen. The mean bond length averages each kind of bond's median, and leaves out bonds to hydrogen. The formation energy is from the elements' crystals and molecules, whose runs had their own cutoff and k-meshes, with no correction. The electrons' responses are plain r²SCAN's. The spectrum is of independent electrons on a finer mesh, with the empty bands raised by HSE06's shift. The index is at 633 nm, from ε∞ in a finite field, with that spectrum's dispersion. A defect's absorption can pull a cell's index below √ε∞.", "check_against_measurements": {"summary": "Against measurements on deposited films, at their measured densities, this method's mean error, and its root-mean-square error in a change, were: Young's modulus 15% high and 31% (9 cases, and 4 with no value); index 31% high and 76% (10 cases, and 7 with no value); dielectric constant κ 4% low and 23% (13 cases, and 1 with no value). Over amorphous materials of all sorts, they were 1% high and 2% for 50 bond lengths, and 1% high and 13% for 53 coordination numbers. The index did no better than predicting no change. No formation energy or thermal conductivity was compared.", "properties": {"Young's modulus": {"bar": "missed, with an error in a change of 31%, against a bar of 22% and 143% for predicting no change", "least_change_taken_as_resolved": "37%"}, "dielectric constant κ": {"bar": "missed, with an error in a change of 23%, against a bar of 15% and 40% for predicting no change", "least_change_taken_as_resolved": "27%"}, "mean bond length": {"bar": "missed, with an error in a change of 2.7% among films, against a bar of 2% and 22% for predicting no change", "least_change_taken_as_resolved": "4%"}, "mean coordination number": {"bar": "missed, with an error in a change of 13% (15% among films), against a bar of 10% and 69% for predicting no change", "least_change_taken_as_resolved": "17%"}}, "failed": {"refractive index": "an error in a change of 76%, against a bar of 3.5% and 18% for predicting no change"}}, "doubts": ["Its gap in r²SCAN is under 0.25 eV on the spectrum's finer mesh, and defect levels often inflate such a cell's ε∞, which here is 18.1."], "atoms_in_the_cell": {"B": 8, "C": 16, "Si": 78}, "density_g_per_cm3": 2.183, "youngs_modulus_gpa": 122.133, "mean_coordination": 3.941, "mean_bond_length_angstrom": 2.207, "formation_energy_ev_per_atom": 0.349, "pressure_gpa": -5.482, "bulk_modulus_gpa": 67.052, "shear_modulus_gpa": 51.041, "electronic_dielectric_constant": 18.13, "hse06_gap_between_levels_at_gamma_ev": 0.565, "failures": [], "structure_from_the_learned_potential": {"cubic_cell_side_angstrom": 12.338, "positions_angstrom": {"B": [[0.054, 1.244, 1.569], [2.689, 2.762, 3.294], [3.118, 7.22, 3.925], [7.781, 4.384, 2.422], [2.201, 6.549, 2.376], [1.596, 7.675, 3.548], [1.981, 6.79, 0.653], [3.875, 6.472, 6.81]], "C": [[6.483, 2.23, 4.505], [9.686, 2.535, 4.597], [6.428, 3.847, 1.777], [8.946, 3.692, 1.61], [10.955, 1.29, 1.89], [6.083, 7.675, 4.401], [8.531, 6.188, 9.255], [9.019, 7.981, 4.525], [7.964, 4.991, 3.89], [10.063, 5.49, 6.068], [11.058, 6.103, 3.27], [4.021, 2.228, 2.608], [7.246, 2.218, 9.036], [7.096, 6.282, 6.45], [8.035, 3.624, 6.86], [4.943, 4.862, 4.122]], "Si": [[1.28, 1.065, 6.56], [5.074, 11.924, 10.734], [0.05, 3.007, 7.242], [1.054, 11.831, 1.07], [4.121, 5.828, 2.665], [2.924, 1.644, 4.986], [5.045, 4.658, 0.808], [10.941, 1.295, 8.306], [5.629, 5.8, 7.588], [1.881, 4.656, 3.395], [10.295, 2.813, 2.697], [3.658, 7.721, 12.113], [7.547, 10.049, 6.674], [11.633, 7.475, 10.317], [6.347, 3.36, 7.694], [9.871, 0.902, 11.147], [9.288, 7.957, 9.882], [10.648, 8.634, 5.224], [7.535, 2.693, 0.715], [8.529, 9.437, 3.299], [8.292, 9.051, 12.008], [3.368, 8.446, 9.85], [5.228, 1.965, 5.982], [2.013, 2.274, 9.771], [4.409, 7.919, 5.311], [8.138, 11.375, 4.772], [6.545, 0.466, 3.701], [3.569, 2.737, 0.862], [9.362, 4.891, 10.506], [0.242, 7.856, 0.205], [11.556, 12.205, 6.519], [8.69, 2.02, 7.684], [10.907, 3.808, 5.548], [0.199, 7.909, 8.121], [12.126, 9.863, 1.351], [1.345, 9.541, 3.037], [3.046, 10.881, 9.83], [6.47, 5.837, 4.649], [5.245, 9.981, 7.007], [1.184, 4.468, 8.841], [5.038, 0.046, 7.386], [5.522, 8.697, 8.987], [9.783, 10.086, 1.318], [11.463, 6.682, 6.431], [6.394, 8.416, 2.686], [9.466, 6.13, 4.298], [7.474, 7.983, 5.636], [1.294, 2.942, 1.425], [2.809, 0.428, 8.281], [7.365, 0.395, 1.409], [6.381, 10.815, 0.085], [12.18, 1.175, 10.333], [8.021, 3.316, 4.969], [1.571, 12.099, 11.205], [0.705, 5.091, 0.36], [11.868, 4.412, 3.517], [3.461, 1.291, 11.381], [11.274, 9.862, 7.107], [2.387, 6.819, 8.213], [5.669, 6.439, 11.741], [9.248, 9.861, 8.371], [9.198, 5.359, 0.57], [11.855, 5.097, 10.49], [8.24, 2.743, 10.634], [3.424, 5.435, 5.139], [4.719, 9.474, 1.237], [3.046, 10.988, 2.21], [4.152, 0.437, 3.36], [5.453, 3.242, 3.285], [11.2, 6.256, 1.378], [9.568, 0.862, 5.547], [8.553, 5.415, 7.223], [6.634, 6.605, 9.547], [7.423, 7.138, 0.838], [6.649, 0.421, 9.131], [8.929, 11.982, 9.332], [9.709, 0.142, 1.1], [12.201, 7.21, 4.272]]}}, "structure_relaxed_by_dft": {"cubic_cell_side_angstrom": 12.338, "positions_angstrom": {"B": [[0.089, 1.299, 1.555], [2.863, 2.582, 3.624], [3.102, 7.187, 3.882], [7.744, 4.378, 2.423], [2.24, 7.17, 2.308], [1.602, 7.838, 3.72], [1.929, 6.914, 0.658], [3.86, 6.491, 6.812]], "C": [[6.502, 2.199, 4.525], [9.701, 2.536, 4.559], [6.39, 3.846, 1.782], [8.93, 3.721, 1.59], [10.976, 1.304, 1.88], [6.073, 7.674, 4.367], [8.532, 6.178, 9.233], [9.003, 7.969, 4.489], [7.951, 4.98, 3.874], [10.079, 5.503, 6.04], [11.076, 6.073, 3.236], [4.024, 2.158, 2.679], [7.293, 2.211, 9.034], [7.089, 6.287, 6.425], [8.049, 3.639, 6.842], [4.93, 4.844, 4.124]], "Si": [[1.267, 0.973, 6.658], [5.113, 11.953, 10.756], [0.001, 2.978, 7.283], [1.083, 11.892, 1.053], [3.825, 5.649, 2.678], [3.053, 1.436, 5.209], [4.966, 4.638, 0.827], [10.871, 1.09, 8.347], [5.629, 5.803, 7.565], [1.923, 4.339, 3.418], [10.291, 2.83, 2.66], [3.645, 7.757, 12.112], [7.552, 10.046, 6.639], [11.614, 7.575, 10.298], [6.37, 3.364, 7.714], [9.904, 0.914, 11.2], [9.27, 7.959, 9.846], [10.639, 8.683, 5.101], [7.505, 2.711, 0.703], [8.51, 9.433, 3.263], [8.291, 9.036, 11.988], [3.337, 8.43, 9.851], [5.314, 1.895, 6.042], [2.028, 2.311, 9.835], [4.416, 7.954, 5.284], [8.155, 11.351, 4.742], [6.577, 0.436, 3.7], [3.531, 2.715, 0.935], [9.362, 4.904, 10.506], [0.192, 7.964, 0.211], [11.534, 12.154, 6.488], [8.692, 2.038, 7.625], [10.921, 3.797, 5.546], [0.184, 7.937, 8.087], [12.125, 9.956, 1.411], [1.364, 9.629, 3.124], [3.114, 10.847, 9.844], [6.443, 5.836, 4.615], [5.253, 9.936, 6.998], [1.166, 4.494, 8.868], [5.084, 12.326, 7.427], [5.466, 8.557, 8.925], [9.78, 10.081, 1.315], [11.493, 6.701, 6.376], [6.4, 8.425, 2.66], [9.463, 6.118, 4.27], [7.471, 7.968, 5.603], [1.216, 3.046, 1.285], [2.829, 0.42, 8.363], [7.381, 0.421, 1.416], [6.387, 10.838, 0.112], [12.22, 1.14, 10.319], [8.034, 3.324, 4.947], [1.625, 12.055, 11.181], [0.668, 5.174, 0.302], [11.905, 4.394, 3.489], [3.458, 1.294, 11.441], [11.249, 9.821, 7.034], [2.351, 6.846, 8.195], [5.619, 6.409, 11.756], [9.245, 9.822, 8.313], [9.168, 5.386, 0.55], [11.843, 5.186, 10.486], [8.254, 2.749, 10.649], [3.414, 5.483, 5.115], [4.72, 9.495, 1.231], [3.056, 11.009, 2.193], [4.19, 0.366, 3.394], [5.46, 3.225, 3.32], [11.171, 6.29, 1.336], [9.581, 0.846, 5.488], [8.56, 5.432, 7.194], [6.632, 6.544, 9.564], [7.39, 7.135, 0.81], [6.714, 0.402, 9.145], [9.006, 11.946, 9.376], [9.717, 0.128, 1.133], [12.166, 7.258, 4.208]]}}, "run_times": ["melt and quenches on learned NEPs in LAMMPS, and an anneal on PET-MAD-S 1.6, 6 runs (97 to 102 atoms): 4,618 to 7,047 s each on 4 vCPUs (AMD EPYC).", "r²SCAN+rVV10 relaxation in VASP, 5 runs (97 to 102 atoms): 716 to 1,200 s each on 16 vCPUs (AMD EPYC, Intel Xeon).", "r²SCAN response to a field in VASP, 3 runs (97 to 102 atoms): 2,168 to 9,194 s each on 16 vCPUs (AMD EPYC).", "r²SCAN+rVV10 force constants in VASP, 3 runs (97 to 102 atoms): 467 to 1,114 s each on 16 vCPUs (AMD EPYC, Intel Xeon).", "r²SCAN+rVV10 elastic constants in VASP, 5 runs (97 to 102 atoms): 624 to 2,049 s each on 16 vCPUs (AMD EPYC, Intel Xeon).", "HSE06 levels in VASP, 4 runs (97 to 102 atoms): 78 to 130 s each on 16 vCPUs (AMD EPYC, Intel Xeon).", "r²SCAN optical spectrum in VASP, 4 runs (97 to 102 atoms): 360 to 696 s each on 16 vCPUs (AMD EPYC, Intel Xeon).", "r²SCAN response to a field in VASP, with no result: 104 s on 16 vCPUs (AMD EPYC)."]}